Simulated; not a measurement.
{"formula": "Cs2BaU2O7", "space_group": "I4/mmm", "property": "altermagnetism and spin splitting", "method": {"name": "r²SCAN+U (U = 1 eV on uranium)", "program": "dft", "known_error": "Its classing of a given order agreed with a second analysis for all 137 antiferromagnets in our tests, so it is as sure as the calculated order and structure."}, "notes": ["The values leave out spin–orbit coupling.", "The remaining notes are on the crystal's structure and ground state.", "The moments on uranium are the spins alone, without the orbital moment, which opposes the spin and is usually as large or larger. The real moments on uranium, and their order, may be quite different, or they may vanish.", "In our tests on UO₂, CeO₂ and CeF₃, the gap in r²SCAN+U was about 1 to 3 eV too narrow (against the measured gaps in Chen and Kaltsoyannis, J. Phys. Chem. C 126, 11426, 2022; Lukens et al., Chemical Science, 2023; and Itoh et al., Journal of Luminescence, 2009).", "With spin–orbit coupling a gap in r²SCAN+U is usually too narrow, so it needn't be nearer the real one than the gap without.", "r²SCAN+U can choose the wrong magnetic order, or give one to a crystal that really has none."], "values": {"is_altermagnet": false, "largest_spin_moment_within_a_sphere_μB": 0.85}, "structure": {"cell": {"a": 4.405, "c": 23.786}, "sites": [["Cs", "4e", 0, 0, 0.1928], ["Ba", "2a", 0, 0, 0], ["U", "4e", 0, 0, 0.4082], ["O", "2b", 0, 0, 0.5], ["O", "4e", 0, 0, 0.3249], ["O", "8g", 0, 0.5, 0.0829]], "relaxed_in": "r²SCAN+U (U = 1 eV on uranium)", "starting_structure": "a calculated one from the Alexandria database"}, "ground_state": {"method": "r²SCAN+U", "program": "dft", "energy_above_hull_meV_per_atom": 0, "magnetic_order": "antiferromagnetic"}, "notes_on_the_results": {"notes": ["In the calculated order, spins are opposed in all of the U–U pairs at 4.37 Å and in all at 4.41 Å. The real crystal's pattern can be another.", "It isn't an altermagnet, since a translation takes one spin's atoms to the other's, which makes the two spins' bands the same at every k-point. None of the orders that were searched is one."]}}